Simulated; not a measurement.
{"formula": "PaBrCl3", "space_group": "C2/m", "property": "effective masses", "method": {"name": "r²SCAN+rVV10 without spin–orbit coupling or phonons, as the bare bands' conductivity masses, averaged over each edge's carriers at 300 K", "program": "The DFT code and BoltzTraP2 26.3.1"}, "notes": ["A carrier's mass is the harmonic mean over directions.", "The distance to the next band is the least at one k-point, among the states within 0.1 eV of the edge.", "The moments are held in their order, which a real crystal may have lost at 300 K. Another order, even of nearly the same energy, can halve or double a heavy mass.", "Values are capped at 50 mₑ. A heavier mass is only rough, and the interpolation's noise can make it far too light.", "In reality an actinide's 5f bands are much changed by spin–orbit coupling and by correlation, which are left out, so the figures for any edge that is made of them are only a rough guide.", "Coordinates of k are in the reciprocal axes of the conventional cell.", "The remaining notes are on the crystal's structure and ground state.", "Few compounds of Pa have been made, so a missing competing phase is likelier than usual.", "A partly filled 5f shell has several states in r²SCAN, and a calculation can end in one that is up to 0.1 eV per atom above the lowest, with another gap and another ranking of the magnetic orders. An order of the 5f electrons can distort a crystal far more here than it really does: in our tests it strained a cubic one by 3.5%.", "r²SCAN puts the filled 5f levels of protactinium too high and the empty ones too low, so the real gap may be much wider than r²SCAN's, as it was by 1.5 to 2 eV in our tests of three dioxides.", "With spin–orbit coupling a gap in r²SCAN+rVV10 is usually too narrow, so it needn't be nearer the real one than the gap without.", "r²SCAN+rVV10 can choose the wrong magnetic order, or give one to a crystal that really has none."], "caution": "Some of these results are doubtful; see the notes after them.", "structure": {"cell": {"a": 11.463, "b": 8.371, "c": 8.618, "beta": 138.49}, "sites": [["Pa", "4i", 0.1257, 0, 0.3695], ["Br", "4i", 0.2145, 0, 0.7757], ["Cl", "4i", 0.1954, 0, 0.1328], ["Cl", "8j", 0.0532, 0.312, 0.3184]], "relaxed_in": "r²SCAN+rVV10", "starting_structure": "a calculated one from the Open Quantum Materials Database"}, "values": {"electron_mass_mₑ": 14, "electron_masses_by_direction_mₑ": {"along c": 11, "along b": 11, "normal to the bc plane": 32}, "electron_density_of_states_mass_mₑ": 13, "effective_density_of_conduction_states_at_300_K_per_cm3": 1.1e+21, "conduction_bottom_at": "near k = (0.54, 0, 0)", "distance_to_the_next_conduction_band_of_its_spin_eV": 0.09, "hole_mass_mₑ": "over 50", "hole_masses_by_direction_mₑ": {"at 7° from the normal to the bc plane": "over 50", "along b": "over 50", "at 7° from c": "over 50"}, "hole_density_of_states_mass_mₑ": 24, "effective_density_of_valence_states_at_300_K_per_cm3": 2.9e+21, "valence_top_at": "zone-boundary point k = (1, 0, −1)", "distance_to_the_next_valence_band_of_its_spin_eV": 1.86}, "ground_state": {"method": "r²SCAN+rVV10", "program": "dft", "energy_above_hull_meV_per_atom": 4, "magnetic_order": "antiferromagnetic"}, "notes_on_the_results": {"notes": ["Holes, whose edge lies at the zone-boundary point k = (1, 0, −1): 66 mₑ at 7° from the normal to the bc plane, 180 along b and 200 at 7° from c, with a harmonic mean of 120. Their density-of-states mass, with all bands and valleys, is 23.6 mₑ. At the edge's own wavevector, the next band of its spin lies 2.16 eV lower. Among the states within 0.1 eV of the edge, that vertical distance falls to about 1.86 eV.", "The gap of these bands, 0.86 eV, is well under HSE06's, 3.04, so their edges may be other states than the real ones, or have other shapes.", "The remaining notes are on the crystal's structure and ground state.", "The ground state's moments on protactinium are the spins alone, without the orbital moments that spin–orbit coupling brings. The real moments on protactinium, and their order, may be quite different, or they may vanish."], "on_the_method": {"known_error": "We have no test on magnets or on bands as narrow as its electrons' and holes', whose masses depend strongly on the functional, and whose real carriers often hop as small polarons."}}, "run_times": {"this_property": ["r²SCAN+rVV10 single point with band energies, 4 runs (10 atoms, 180 k-points, spin-polarised): from 60 s (bands at 112 k-points) to 2.0 min (bands at 320 k-points) on 16 vCPUs (Intel Xeon), summing to 5.6 min.", "BoltzTraP2, band interpolation and Boltzmann transport (10 atoms, 8 bands, 309 irreducible k-points): 6 s on 4 vCPUs (AMD EPYC).", "Together these used 90 vCPU-minutes."]}}